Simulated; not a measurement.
{"formula": "Ba2RuIr3O12", "space_group": "Cm", "property": "magnetic moments under pressure", "method": {"name": "r²SCAN, from cells of slightly less and more volume with the shape and atoms relaxed, at 0 K", "program": "dft", "known_error": "In our tests of r²SCAN on three strongly magnetic metals, the net moment's fall with pressure was within 12% of the measured one in two of them, but three times too small in YFe₂, and in 29 crystals whose d ln m/d ln V was 1 or more, another meta-GGA found no magnetic order in half, and typically differed by a factor of two in the rest."}, "notes": ["The values leave out spin–orbit coupling.", "The remaining notes are on the crystal's structure and ground state.", "Without a U, r²SCAN can turn an insulating oxide or halide with moments into a metal.", "The magnetic orders were compared without spin–orbit coupling, which is strong on Ru and Ir, and can change which is lowest.", "r²SCAN can give a metal moments that are too large, or that the real one lacks, and can choose the wrong order."], "caution": "Some of these results are doubtful; see the notes after them.", "structure": {"cell": {"a": 12.342, "b": 7.058, "c": 7.116, "beta": 125.01}, "sites": [["Ba", "2a", 0, 0, 0], ["Ba", "2a", 0.246, 0, 0.7615], ["Ru", "2a", 0.579, 0, 0.7693], ["Ir", "2a", 0.5805, 0, 0.2739], ["Ir", "4b", 0.3298, 0.2529, 0.2772], ["O", "2a", 0.2548, 0, 0.1774], ["O", "2a", 0.5045, 0, 0.9489], ["O", "2a", 0.6469, 0, 0.5878], ["O", "2a", 0.9039, 0, 0.3703], ["O", "4b", 0.197, 0.285, 0.3395], ["O", "4b", 0.2051, 0.3046, 0.9529], ["O", "4b", 0.4493, 0.2043, 0.182], ["O", "4b", 0.4555, 0.1966, 0.596]], "relaxed_in": "r²SCAN", "starting_structure": "a calculated one from the Alexandria database"}, "values": {"log_moment_slope_with_log_volume": null, "hydrostatic_bulk_modulus_GPa": null}, "ground_state": {"method": "r²SCAN", "program": "dft", "energy_above_hull_meV_per_atom": 54, "magnetic_order": "antiferromagnetic"}, "notes_on_the_results": {"notes": ["Under pressure the structure rearranges, with atoms moving by up to 0.12 Å, so the numbers that follow may be far off, and don't count as results. With 2% less and more volume (steps of 0.02 in ln V), and the shape and atoms relaxed, in the same magnetic order, the pressure changes by +1.83 and −1.76 GPa, which is a bulk modulus of 89.7 GPa. Each 1% of volume changes a by 0.36%, b by 0.37% and c by 0.33%, and the angles too. The integral of the spin density's size, which is 0.26 μB per atom, changes by −0.33% when squeezed and by +1.55% when stretched. Those make no single slope, as where the spin state changes. The squeezed side alone gives a d ln m/d ln V of 0.16 and the stretched side 0.77, and neither counts as a result.", "Its elastic constants didn't settle whether the structure is mechanically stable, and these results are for it with its symmetry kept.", "The remaining notes are on the crystal's structure and ground state.", "The crystal's relaxation began in space group R-3m with 18 atoms in the primitive cell, and didn't keep that symmetry.", "Against the structure on which the magnetic orders were first compared, the lowest one's relaxation strains the crystal by up to 1.4% and shifts atoms by up to 0.73 Å.", "Spin–orbit coupling takes the ground state's density of states at the Fermi level from 0.25 to 0.34 per eV per atom."]}, "run_times": {"this_property": ["r²SCAN relaxation in a fixed cell, 9 runs (36 atoms, 192 k-points, spin-polarised): from 7.3 min (4 steps) to 22 min (6 steps) on 16 vCPUs (Intel Xeon), summing to 1.9 h."]}}